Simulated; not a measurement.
{"formula": "GeTe", "space_group": "Cmcm", "property": "electric field gradients and quadrupole couplings", "method": {"name": "r²SCAN+rVV10", "program": "dft", "known_error": "In our tests on 74 crystals, 83 quadrupole couplings of various elements lay typically 10% from the measured ones, and within 25% four times in five, though small ones can be far off."}, "notes": ["The gradients are for atoms at rest. Vzz is the tensor's principal value of largest size. A coupling is the size of eQVzz/h, for the isotope's tabulated quadrupole moment Q (Stone, IAEA, INDC(NDS)-0833, 2021).", "Spin–orbit coupling is left out, which can move the gradients at and beside Te. In our tests it moved some heavy elements' by next to nothing, and Bi's in Bi₂Se₃ by over half."], "caution": "The crystal's structure or ground state is in some doubt; see the notes after the results.", "values": {"sites": {"Ge": {"Vzz_1e21_V_per_m2": -5.5, "asymmetry": 0.0, "Vzz_axis": "along b (towards a neighbouring Te)", "isotope": "73Ge", "quadrupole_coupling_size_MHz": 26.0, "highest_NQR_line_MHz": 4.34}, "Te": {"Vzz_1e21_V_per_m2": 0.88, "asymmetry": 0.8}}}, "structure": {"cell": {"a": 4.216, "b": 12.279, "c": 4.269}, "sites": [["Ge", "4c", 0, 0.1479, 0.25], ["Te", "4c", 0, 0.3675, 0.25]], "relaxed_in": "r²SCAN+rVV10", "starting_structure": "a calculated one from the Open Quantum Materials Database"}, "ground_state": {"method": "r²SCAN+rVV10", "program": "dft", "energy_above_hull_meV_per_atom": 83, "magnetic_order": "none"}, "notes_on_the_results": {"notes": ["By Löwdin's projections, Ge's p orbital along the axis of Vzz holds 0.74 electrons, and the two across it 0.71 each on average. These counts move charge from anions to cations, so they compare only between sites with like neighbours, and to about 0.03 electron. In our tests an imbalance of under 0.2 electron followed the gradient poorly.", "The remaining notes are on the crystal's structure and ground state.", "The crystal lies 83 meV per atom above another structure of this formula, one from Alexandria in space group R-3m.", "Another structure of this formula, one from the Materials Project in space group R3m, lies 58 meV per atom below the crystal.", "In r²SCAN+rVV10, a gap as narrow as this crystal's is often half the real one, or less."]}, "run_times": {"this_property": ["r²SCAN+rVV10 single point with electric field gradients (4 atoms, 324 k-points): 13 s on 4 vCPUs (Intel Xeon).", "r²SCAN+rVV10 single point (4 atoms, 324 k-points): 12 s on 4 vCPUs (Intel Xeon).", "Together these used 1.7 vCPU-minutes."]}}